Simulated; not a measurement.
{"formula": "Li2IrO3", "space_group": "C2/m", "property": "the elastic constants, and the bulk, shear and Young's moduli", "method": {"name": "small strains, starting from the crystal as relaxed in r²SCAN+D3", "program": "our DFT code", "run_in": "r²SCAN+D3", "as_run": ["Our DFT code strained the relaxed crystal, in r²SCAN+D3."], "in_general": "The cell is strained slightly along each independent direction, its atoms are relaxed, and the elastic constants are read from the stresses, in the ground state's own method and magnetic order. The moduli are Hill's means for a dense polycrystal at 0 K. They say how a perfect crystal gives at first, and nothing of when it yields or breaks. Our DFT code, VASP or ABINIT gives the forces and stresses, and our own scripts fit the constants to them. Outside our DFT code they also relax the atoms, and they correct VASP's stress for its cutoff."}, "notes": ["Our DFT code strained the relaxed crystal, in r²SCAN+D3."], "caution": "Some of these results are doubtful; see the notes after them.", "structure": {"cell": {"a": 5.026, "b": 8.824, "c": 5.06, "beta": 109.03}, "sites": [["Li", "2a", 0, 0, 0], ["Li", "2d", 0, 0.5, 0.5], ["Li", "4g", 0, 0.3431, 0], ["Ir", "4h", 0, 0.1701, 0.5], ["O", "4i", 0.2352, 0, 0.7336], ["O", "8j", 0.2498, 0.1696, 0.2593]], "relaxed_in": "r²SCAN+D3", "starting_structure": "a calculated one from the Open Quantum Materials Database"}, "values": {"bulk_modulus_in_GPa": null, "shear_modulus_in_GPa": null, "Young's_modulus_in_GPa": null}, "notes_on_the_results": {"notes": ["Stiffness: a strain of about 1% moves atoms by up to 0.08 Å, which gains up to 16 meV per atom, so the crystal is unstable or nearly so, and there are no reliable elastic constants.", "A linear fit to the stresses all the same gives, in GPa, C₁₁ = −5.2, C₁₂ = 246, C₁₃ = −80.8, C₂₂ = 225, C₂₃ = 94.3, C₃₃ = 185, C₄₄ = 56.0, C₅₅ = 58.4, C₆₆ = −25.3, C₁₅ = 128, C₂₅ = −7.0, C₃₅ = 10.4, C₄₆ = −1.2 (atoms relaxed under strains of about 1%, x along a and y in the plane of a and b, averaged over magnetic domains). By those the crystal would be mechanically unstable. These numbers may be far off, and don't count as results."]}, "run_times": {"this_calculation": ["Our DFT code, r²SCAN+D3 relaxation in a fixed cell for the elastic constants, 20 runs (24 atoms, 726 k-points, spin-polarised): from 1.8 min (2 steps) to 16 min (10 steps) on 16 vCPUs, summing to 2.0 h.", "Our DFT code, r²SCAN+D3 relaxation in a fixed cell for the elastic constants, with its SCF unconverged, 2 runs (24 atoms, 726 k-points, spin-polarised, 5 steps): 7.5 to 9.7 min each on 16 vCPUs (AMD EPYC).", "Our DFT code, r²SCAN+D3 single point for the elastic constants, 2 runs (24 atoms, 726 k-points, spin-polarised): 46 to 57 s each on 16 vCPUs (AMD EPYC).", "Together these used 37 vCPU-hours."]}}